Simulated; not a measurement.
{"formula": "Zr3TiC2Se2", "space_group": "P3m1", "property": "Bader charges", "method": {"name": "r²SCAN, with Bader's analysis of the density", "program": "our DFT code", "known_error": "In our tests on over 100 crystals, our DFT code's and VASP's mean charges of an element differed by 0.01 e in the median, and by about 0.3 e at most, in perchlorates, where our DFT code's match a calculation with all the electrons."}, "notes": ["Sites are numbered by element in the order of the structure's list, and are given only where an element's atoms differ by 0.05 e or more.", "A Bader charge is not an oxidation state: in a salt it's usually smaller, and in an alloy it also counts how the atoms share the space.", "Our own script averages the atoms' charges, and gives any maximum of the density on a bond between two like atoms of a non-metal or metalloid to those atoms.", "Electrons between the atoms, as in an electride, count as an atom's unless the density has a maximum there."], "structure": {"cell": {"a": 3.434, "c": 12.335}, "sites": [["Zr", "1a", 0, 0, 0], ["Zr", "1a", 0, 0, 0.3173], ["Zr", "1b", "1/3", "2/3", 0.515], ["Ti", "1b", "1/3", "2/3", 0.8174], ["C", "1c", "2/3", "1/3", 0.416], ["C", "1c", "2/3", "1/3", 0.9013], ["Se", "1a", 0, 0, 0.6732], ["Se", "1b", "1/3", "2/3", 0.159]], "relaxed_in": "r²SCAN", "starting_structure": "a calculated one from the Open Quantum Materials Database"}, "values": {"mean_charges_e": {"Zr": 1.77, "Ti": 1.6, "C": -2.18, "Se": -1.27}, "charges_of_unlike_sites_e": {"C1": -2.22, "C2": -2.13}, "mean_basin_volumes_Å3": {"Zr": 12.9, "Ti": 9.6, "C": 15.2, "Se": 23.6}}, "ground_state": {"method": "r²SCAN", "program": "our DFT code", "energy_above_hull_meV_per_atom": 20, "magnetic_order": "none"}, "run_times": {"this_property": ["Our DFT code, r²SCAN single point with Bader charges (8 atoms, 784 k-points): 36 s on 4 vCPUs (AMD EPYC)."]}}